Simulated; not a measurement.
{"formula": "K2Sc2As2O", "space_group": "I4/mmm", "property": "relaxed structure and formation energy", "method": {"name": "r²SCAN", "program": "dft", "known_error": "On compounds other than oxides and halides in our tests, it missed measured formation enthalpies by 0.06 eV per atom and volumes by 1.6% on average. Its competing phases and elements may have used any of our builds. Put on one zero, their energies agreed within 0.13 meV per atom in nine of ten, but about one magnetic run in fifty ended in another state."}, "notes": ["A learned potential took the relaxation's first steps, and DFT finished it. No distortion of lower symmetry was looked for, except any that an order of spins or orbitals brings, so the crystal may be unstable against one.", "The hull is built from a list of measured and predicted phases of these elements, in the same method. Most of those were relaxed by a learned potential and then loosely by DFT, which in a few left the potential's cell as it was.", "In our tests the cohesive energies of 22 transition metals missed by 0.4 eV per atom on average, and a compound carries its elements' errors in proportion.", "The formation energy is relative to bcc K, hcp Sc (ferromagnetic in r²SCAN, unlike the real metal; the moments lower that metal by about 40 meV per Sc atom), black As (not its usual form) and O₂ molecules.", "Our list of phases has no other structure of this formula, so none was compared."], "caution": "Some of these results are doubtful; see the notes after them.", "values": {"formation_energy_eV_per_atom": -1.725, "energy_above_hull_meV_per_atom": 3, "cohesive_energy_eV_per_atom": 4.34, "band_gap_eV": 0.12, "gap_is_direct": false, "least_direct_gap_eV": 0.27, "density_g_per_cm3": 3.44, "volume_Å3_per_atom": 23.0, "magnetic_order": "none", "dimensions_of_bonding": 3, "is_polar": false, "nearest_neighbours_Å": {"Sc–O": 2.18, "Sc–As": 2.83, "K–O": 3.04}, "neighbours": {"K": "1 O at 3.04 Å and 5 As (4 at 3.32 and 1 at 3.62 Å)", "Sc": "2 O at 2.18 Å (180° apart), 4 As at 2.83 Å and 4 Sc at 3.08 Å [ScO₂As₄ octahedron, angles 79 to 101°]", "As": "4 Sc at 2.83 Å and 5 K (4 at 3.32 and 1 at 3.62 Å)", "O": "4 Sc at 2.18 Å and 2 K at 3.04 Å"}, "shortest_distances_of_other_pairs_Å": {"K–Sc": 3.74, "K–K": 3.9}, "lowest_mixture_of_other_formulas": [{"formula": "K3ScAs2", "space_group": "Ibam", "share_of_atoms": 0.571, "formation_energy_eV_per_atom": -0.885, "structure_is_by_analogy": true}, {"formula": "Sc2O3", "space_group": "Ia-3", "share_of_atoms": 0.238, "formation_energy_eV_per_atom": -3.857, "structure_is_from": "the Materials Project"}, {"formula": "ScAs", "space_group": "Fm-3m", "share_of_atoms": 0.191, "formation_energy_eV_per_atom": -1.593, "structure_is_from": "the Materials Project"}], "energy_above_that_mixture_meV_per_atom": 3}, "structure": {"cell": {"a": 4.36, "c": 16.939}, "sites": [["K", "4e", 0, 0, 0.1795], ["Sc", "4c", 0, 0.5, 0], ["As", "4e", 0, 0, 0.3935], ["O", "2a", 0, 0, 0]], "relaxed_in": "r²SCAN", "before_relaxation": {"source": "a calculated one from the Alexandria database", "space_group": "I4/mmm", "cell": {"a": 4.386, "c": 17.149}, "sites": [["K", "4e", 0, 0, 0.1787], ["Sc", "4c", 0, 0.5, 0], ["As", "4e", 0, 0, 0.394], ["O", "2a", 0, 0, 0]]}}, "notes_on_the_results": {"notes": ["With a gap as narrow as this crystal's, r²SCAN can put the wrong valley lowest, as it does in Ge.", "Through its 4 As and 2 O, Sc shares faces with 4 Sc, edges with 2 Sc, and corners with 2 Sc (Sc–O–Sc 180°). That count leaves out K.", "The relaxed crystal is itself among the listed phases, one from Alexandria.", "No moments survive from a start with parallel spins.", "The band gap is indirect, from a point near k = (0.14, 0.14, 0) to Γ. At their nearest, the two edges' k-points lie 0.29 Å⁻¹ apart. The least direct gap lies at Γ. Here k is in the reciprocal axes of the conventional cell.", "In r²SCAN, a gap as narrow as this crystal's is often half the real one, or less."]}, "run_times": {"relaxation_and_ground_state": ["The learned potential PET-MAD, first guess at the structure, which DFT may not use (7 atoms): 8 s on 4 vCPUs (AMD EPYC).", "r²SCAN single point, 5 runs (7 atoms): from 4 s (64 k-points, light settings) to 6 s (288 k-points) on 4 vCPUs (Intel Xeon), summing to 25 s.", "r²SCAN relaxation (7 atoms, 147 k-points, 4 steps): 10 s on 4 vCPUs (Intel Xeon).", "r²SCAN single point with band energies, 3 runs (7 atoms, 147 k-points): from 6 s (bands at 26 k-points) to 9 s (bands at 88 k-points) on 4 vCPUs, summing to 21 s.", "Together these used 4.3 vCPU-minutes."]}}